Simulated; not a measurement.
{"formula": "RbAg2PO4", "space_group": "I-42m", "property": "Bader charges", "method": {"name": "r²SCAN, with Bader's analysis of the density", "program": "our DFT code", "known_error": "In our tests on over 100 crystals, our DFT code's and VASP's mean charges of an element differed by 0.01 e in the median, and by about 0.3 e at most, in perchlorates, where our DFT code's match a calculation with all the electrons."}, "notes": ["A Bader charge is not an oxidation state: in a salt it's usually smaller, and in an alloy it also counts how the atoms share the space.", "Our own script averages the atoms' charges, and gives any maximum of the density on a bond between two like atoms of a non-metal or metalloid to those atoms.", "The remaining notes are on the crystal's structure and ground state.", "r²SCAN puts Cu's and Ag's filled d levels too high, so such a compound's gap is typically 0.8 to 1.5 eV too narrow, and can close."], "values": {"mean_charges_e": {"Rb": 0.84, "Ag": 0.66, "P": 3.84, "O": -1.5}, "mean_basin_volumes_Å3": {"Rb": 21.7, "Ag": 19.6, "P": 2.9, "O": 14.0}}, "structure": {"cell": {"a": 5.77, "c": 7.187}, "sites": [["Rb", "2a", 0, 0, 0], ["Ag", "4d", 0, 0.5, 0.25], ["P", "2b", 0, 0, 0.5], ["O", "8i", 0.1565, 0.1565, 0.3772]], "relaxed_in": "r²SCAN", "starting_structure": "a calculated one, made by putting other elements into a structure from the Materials Project or the Crystallography Open Database and relaxing it with the learned potential PET-OMat"}, "ground_state": {"method": "r²SCAN", "program": "our DFT code", "energy_above_hull_meV_per_atom": 0, "magnetic_order": "none"}, "run_times": {"this_property": ["Our DFT code, r²SCAN single point with Bader charges (8 atoms, 7×7×7 k-mesh): 14 s on 4 vCPUs (AMD EPYC)."]}}